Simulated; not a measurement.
{"material": "amorphous Ge₀.₉Sm₀.₁O₁.₉₅ on GaN", "family": "amorphous insulators on GaN and silicon carbide", "design": {"channel": "GaN", "host": "Ge", "guest": "Sm", "share": 0.1, "nitrogen": 0}, "what": "one periodic stack of amorphous Ge₀.₉Sm₀.₁O₁.₉₅ and GaN(0001), with two interfaces", "formula": "Ga120Sm4Ge36H18N120O87", "method": "Quenched from the melt with the learned potential PET-MAD, and partly relaxed in r²SCAN (our DFT code) with the channel's inner planes held. The barriers use this stack's line-up, HSE06 edges for the channel, and dielectric-dependent PBE0 edges for the vibrating glass. The channel is two mirrored halves, whose backs are capped with hydrogen and face each other across a gap.", "check_against_measurements": {"summary": "Barriers for holes were compared with 18 photoemission values from three groups, mostly of simple oxides on GaN. A change of insulator within one group's values was 0.63 eV off, against 1.03 eV for predicting no change, but among the metal oxides alone it was hardly better than predicting no change. Barriers for electrons failed the same check (1.6 eV off, no better than no change), and oxynitrides, the interface's own dipole and the other properties are unchecked.", "properties": {"barrier for holes": {"bar": "missed, with an error in a change of 0.63 eV, where 0.5 was allowed and predicting no change gives 1.03", "least_change_taken_as_resolved": "0.65 eV"}}, "failed": {"barrier for electrons": "an error in a change of 1.63 eV, against a bar of 0.50 and 1.60 for predicting no change"}}, "known_limit": "Against 12 measured cases on GaN and SiC, ten of this method's conduction edges were within about 0.8 eV, as often high as low. MgO's was about 3 eV too low, and that of an oxide of Al and Ti 1.5 eV too high. So a change in the barrier for electrons between insulators was no better than predicting none. Where our DFT code holds a lanthanide's 4f shell in the core, it uses pslibrary's PAW files with an added f projector. That projector was set by agreement with VASP, so a repeat in VASP isn't wholly independent.", "caveats": ["The learned potential treated Sm as Y. DFT has Sm with its 4f shell in the core, so the edges leave out any 4f levels.", "By our own rule, a cell is partly crystallised if its cations' strongest Bragg peak is over half a perfect crystal's. Glassy ones have 0.15 to 0.4 of it, and some lie between.", "The hybrid's gaps of these glasses can miss those of real films by about 2 eV either way. Silica's is 9.9 eV against a measured 8.9 (Afanas'ev and Stesmans, 2000), and MgO's barriers on GaN are 2.3 eV for holes and 0.1 for electrons, against a measured 1.2 and 2.8 (Supardan and colleagues, 2019)."], "quench_ps": 14.1, "partly_crystallised": false, "strongest_bragg_peak_of_the_cations": 0.185, "barriers_ev": {"electrons": 0.938, "holes": 2.197}, "r2scan_gap_at_one_k_point_ev": 2.404, "largest_force_left_ev_angstrom": 0.116, "structure_from_learned_potential": {"lattice_angstrom": [[9.567, 5.524, 0.0], [-9.567, 5.524, 0.0], [0.0, 0.0, 49.053]], "sites_fractional": [["Ga", 0.0001, 0.497, 0.5756], ["Ga", 0.1612, 0.835, 0.5743], ["Ga", 0.0015, 0.0041, 0.5696], ["Ga", 0.1706, 0.3309, 0.569], ["Ga", 0.3303, 0.6623, 0.5718], ["Ga", 0.3467, 0.1645, 0.5731], ["Ga", 0.4996, 0.4982, 0.571], ["Ga", 0.658, 0.8409, 0.5704], ["Ga", 0.5022, 0.9952, 0.571], ["Ga", 0.6704, 0.3398, 0.5724], ["Ga", 0.8348, 0.6758, 0.5746], ["Ga", 0.8322, 0.1669, 0.5688], ["N", 0.1625, 0.6655, 0.5614], ["N", 0.3326, 0.9919, 0.559], ["N", 0.1775, 0.1673, 0.5589], ["N", 0.3329, 0.4986, 0.5575], ["N", 0.4892, 0.8254, 0.5564], ["N", 0.504, 0.3348, 0.5581], ["N", 0.6647, 0.672, 0.5605], ["N", 0.8304, 0.9999, 0.5577], ["N", 0.6653, 0.1686, 0.5588], ["N", 0.8392, 0.5077, 0.5608], ["N", 0.9991, 0.8354, 0.558], ["N", 0.0018, 0.3331, 0.5587], ["Ga", 0.1658, 0.6669, 0.5206], ["Ga", 0.3324, 0.9981, 0.5195], ["Ga", 0.1692, 0.1666, 0.519], ["Ga", 0.334, 0.5007, 0.5185], ["Ga", 0.4983, 0.8321, 0.5179], ["Ga", 0.5002, 0.333, 0.519], ["Ga", 0.6671, 0.6674, 0.5198], ["Ga", 0.8329, 0.9994, 0.5182], ["Ga", 0.6655, 0.1671, 0.5189], ["Ga", 0.835, 0.5018, 0.5204], ["Ga", 0.0, 0.8326, 0.5191], ["Ga", 0.0005, 0.3347, 0.5188], ["N", 0.0, 0.5, 0.506], ["N", 0.1667, 0.8333, 0.506], ["N", 0.0, 0.0, 0.506], ["N", 0.1667, 0.3333, 0.506], ["N", 0.3333, 0.6667, 0.506], ["N", 0.3333, 0.1667, 0.506], ["N", 0.5, 0.5, 0.506], ["N", 0.6667, 0.8333, 0.506], ["N", 0.5, 0.0, 0.506], ["N", 0.6667, 0.3333, 0.506], ["N", 0.8333, 0.6667, 0.506], ["N", 0.8333, 0.1667, 0.506], ["Ga", 0.0, 0.5, 0.4661], ["Ga", 0.1667, 0.8333, 0.4661], ["Ga", 0.0, 0.0, 0.4661], ["Ga", 0.1667, 0.3333, 0.4661], ["Ga", 0.3333, 0.6667, 0.4661], ["Ga", 0.3333, 0.1667, 0.4661], ["Ga", 0.5, 0.5, 0.4661], ["Ga", 0.6667, 0.8333, 0.4661], ["Ga", 0.5, 0.0, 0.4661], ["Ga", 0.6667, 0.3333, 0.4661], ["Ga", 0.8333, 0.6667, 0.4661], ["Ga", 0.8333, 0.1667, 0.4661], ["N", 0.1667, 0.6667, 0.453], ["N", 0.3333, 1.0, 0.453], ["N", 0.1667, 0.1667, 0.453], ["N", 0.3333, 0.5, 0.453], ["N", 0.5, 0.8333, 0.453], ["N", 0.5, 0.3333, 0.453], ["N", 0.6667, 0.6667, 0.453], ["N", 0.8333, 1.0, 0.453], ["N", 0.6667, 0.1667, 0.453], ["N", 0.8333, 0.5, 0.453], ["N", 0.0, 0.8333, 0.453], ["N", 1.0, 0.3333, 0.453], ["Ga", 0.1667, 0.6667, 0.4131], ["Ga", 0.3333, 1.0, 0.4131], ["Ga", 0.1667, 0.1667, 0.4131], ["Ga", 0.3333, 0.5, 0.4131], ["Ga", 0.5, 0.8333, 0.4131], ["Ga", 0.5, 0.3333, 0.4131], ["Ga", 0.6667, 0.6667, 0.4131], ["Ga", 0.8333, 1.0, 0.4131], ["Ga", 0.6667, 0.1667, 0.4131], ["Ga", 0.8333, 0.5, 0.4131], ["Ga", 0.0, 0.8333, 0.4131], ["Ga", 1.0, 0.3333, 0.4131], ["N", 0.0, 0.5, 0.4001], ["N", 0.1667, 0.8333, 0.4001], ["N", 0.0, 0.0, 0.4001], ["N", 0.1667, 0.3333, 0.4001], ["N", 0.3333, 0.6667, 0.4001], ["N", 0.3333, 0.1667, 0.4001], ["N", 0.5, 0.5, 0.4001], ["N", 0.6667, 0.8333, 0.4001], ["N", 0.5, 0.0, 0.4001], ["N", 0.6667, 0.3333, 0.4001], ["N", 0.8333, 0.6667, 0.4001], ["N", 0.8333, 0.1667, 0.4001], ["Ga", 0.0, 0.5, 0.3602], ["Ga", 0.1667, 0.8333, 0.3602], ["Ga", 0.0, 0.0, 0.3602], ["Ga", 0.1667, 0.3333, 0.3602], ["Ga", 0.3333, 0.6667, 0.3602], ["Ga", 0.3333, 0.1667, 0.3602], ["Ga", 0.5, 0.5, 0.3602], ["Ga", 0.6667, 0.8333, 0.3602], ["Ga", 0.5, 0.0, 0.3602], ["Ga", 0.6667, 0.3333, 0.3602], ["Ga", 0.8333, 0.6667, 0.3602], ["Ga", 0.8333, 0.1667, 0.3602], ["N", 0.1667, 0.6667, 0.3472], ["N", 0.3333, 1.0, 0.3472], ["N", 0.1667, 0.1667, 0.3472], ["N", 0.3333, 0.5, 0.3472], ["N", 0.5, 0.8333, 0.3472], ["N", 0.5, 0.3333, 0.3472], ["N", 0.6667, 0.6667, 0.3472], ["N", 0.8333, 1.0, 0.3472], ["N", 0.6667, 0.1667, 0.3472], ["N", 0.8333, 0.5, 0.3472], ["N", 0.0, 0.8333, 0.3472], ["N", 1.0, 0.3333, 0.3472], ["H", 0.3333, 1.0, 0.3264], ["H", 0.1667, 0.1667, 0.3264], ["H", 0.3333, 0.5, 0.3264], ["H", 0.5, 0.8333, 0.3264], ["H", 0.6667, 0.6667, 0.3264], ["H", 0.6667, 0.1667, 0.3264], ["H", 0.8333, 0.5, 0.3264], ["H", 0.0, 0.8333, 0.3264], ["H", 1.0, 0.3333, 0.3264], ["Ga", 0.0037, 0.5067, 0.9982], ["Ga", 0.1685, 0.835, 0.0006], ["Ga", 0.0009, 0.0033, 0.0019], ["Ga", 0.1686, 0.3375, 0.0011], ["Ga", 0.3368, 0.6697, 0.0007], ["Ga", 0.3323, 0.1654, 0.9979], ["Ga", 0.502, 0.5021, 0.9999], ["Ga", 0.667, 0.8366, 0.0007], ["Ga", 0.5013, 0.0035, 0.9991], ["Ga", 0.6727, 0.3379, 0.9998], ["Ga", 0.8324, 0.6704, 0.0008], ["Ga", 0.8362, 0.1705, 0.0031], ["N", 0.1684, 0.6687, 0.0129], ["N", 0.3339, 0.0021, 0.0129], ["N", 0.1701, 0.1705, 0.0126], ["N", 0.3356, 0.5019, 0.0141], ["N", 0.5009, 0.8381, 0.0131], ["N", 0.501, 0.3322, 0.0116], ["N", 0.6651, 0.6689, 0.0136], ["N", 0.8346, 0.0015, 0.0148], ["N", 0.6676, 0.1691, 0.0133], ["N", 0.8387, 0.5055, 0.013], ["N", 0.0018, 0.8362, 0.0133], ["N", 0.0036, 0.3422, 0.0132], ["Ga", 0.1666, 0.6664, 0.0527], ["Ga", 0.3337, 0.0005, 0.0525], ["Ga", 0.168, 0.1674, 0.0527], ["Ga", 0.3341, 0.5006, 0.0531], ["Ga", 0.5002, 0.8343, 0.0527], ["Ga", 0.4999, 0.3328, 0.0521], ["Ga", 0.6662, 0.6669, 0.053], ["Ga", 0.8332, 0.9995, 0.0537], ["Ga", 0.666, 0.1666, 0.0529], ["Ga", 0.8346, 0.5006, 0.0526], ["Ga", 0.0003, 0.8333, 0.053], ["Ga", 0.0011, 0.3356, 0.053], ["N", 0.0, 0.5, 0.066], ["N", 0.1667, 0.8333, 0.066], ["N", 0.0, 0.0, 0.066], ["N", 0.1667, 0.3333, 0.066], ["N", 0.3333, 0.6667, 0.066], ["N", 0.3333, 0.1667, 0.066], ["N", 0.5, 0.5, 0.066], ["N", 0.6667, 0.8333, 0.066], ["N", 0.5, 0.0, 0.066], ["N", 0.6667, 0.3333, 0.066], ["N", 0.8333, 0.6667, 0.066], ["N", 0.8333, 0.1667, 0.066], ["Ga", 0.0, 0.5, 0.1059], ["Ga", 0.1667, 0.8333, 0.1059], ["Ga", 0.0, 0.0, 0.1059], ["Ga", 0.1667, 0.3333, 0.1059], ["Ga", 0.3333, 0.6667, 0.1059], ["Ga", 0.3333, 0.1667, 0.1059], ["Ga", 0.5, 0.5, 0.1059], ["Ga", 0.6667, 0.8333, 0.1059], ["Ga", 0.5, 0.0, 0.1059], ["Ga", 0.6667, 0.3333, 0.1059], ["Ga", 0.8333, 0.6667, 0.1059], ["Ga", 0.8333, 0.1667, 0.1059], ["N", 0.1667, 0.6667, 0.1189], ["N", 0.3333, 1.0, 0.1189], ["N", 0.1667, 0.1667, 0.1189], ["N", 0.3333, 0.5, 0.1189], ["N", 0.5, 0.8333, 0.1189], ["N", 0.5, 0.3333, 0.1189], ["N", 0.6667, 0.6667, 0.1189], ["N", 0.8333, 1.0, 0.1189], ["N", 0.6667, 0.1667, 0.1189], ["N", 0.8333, 0.5, 0.1189], ["N", 0.0, 0.8333, 0.1189], ["N", 1.0, 0.3333, 0.1189], ["Ga", 0.1667, 0.6667, 0.1588], ["Ga", 0.3333, 1.0, 0.1588], ["Ga", 0.1667, 0.1667, 0.1588], ["Ga", 0.3333, 0.5, 0.1588], ["Ga", 0.5, 0.8333, 0.1588], ["Ga", 0.5, 0.3333, 0.1588], ["Ga", 0.6667, 0.6667, 0.1588], ["Ga", 0.8333, 1.0, 0.1588], ["Ga", 0.6667, 0.1667, 0.1588], ["Ga", 0.8333, 0.5, 0.1588], ["Ga", 0.0, 0.8333, 0.1588], ["Ga", 1.0, 0.3333, 0.1588], ["N", 0.0, 0.5, 0.1719], ["N", 0.1667, 0.8333, 0.1719], ["N", 0.0, 0.0, 0.1719], ["N", 0.1667, 0.3333, 0.1719], ["N", 0.3333, 0.6667, 0.1719], ["N", 0.3333, 0.1667, 0.1719], ["N", 0.5, 0.5, 0.1719], ["N", 0.6667, 0.8333, 0.1719], ["N", 0.5, 0.0, 0.1719], ["N", 0.6667, 0.3333, 0.1719], ["N", 0.8333, 0.6667, 0.1719], ["N", 0.8333, 0.1667, 0.1719], ["Ga", 0.0, 0.5, 0.2118], ["Ga", 0.1667, 0.8333, 0.2118], ["Ga", 0.0, 0.0, 0.2118], ["Ga", 0.1667, 0.3333, 0.2118], ["Ga", 0.3333, 0.6667, 0.2118], ["Ga", 0.3333, 0.1667, 0.2118], ["Ga", 0.5, 0.5, 0.2118], ["Ga", 0.6667, 0.8333, 0.2118], ["Ga", 0.5, 0.0, 0.2118], ["Ga", 0.6667, 0.3333, 0.2118], ["Ga", 0.8333, 0.6667, 0.2118], ["Ga", 0.8333, 0.1667, 0.2118], ["N", 0.1667, 0.6667, 0.2248], ["N", 0.3333, 1.0, 0.2248], ["N", 0.1667, 0.1667, 0.2248], ["N", 0.3333, 0.5, 0.2248], ["N", 0.5, 0.8333, 0.2248], ["N", 0.5, 0.3333, 0.2248], ["N", 0.6667, 0.6667, 0.2248], ["N", 0.8333, 1.0, 0.2248], ["N", 0.6667, 0.1667, 0.2248], ["N", 0.8333, 0.5, 0.2248], ["N", 0.0, 0.8333, 0.2248], ["N", 1.0, 0.3333, 0.2248], ["H", 0.3333, 1.0, 0.2456], ["H", 0.1667, 0.1667, 0.2456], ["H", 0.3333, 0.5, 0.2456], ["H", 0.5, 0.8333, 0.2456], ["H", 0.6667, 0.6667, 0.2456], ["H", 0.6667, 0.1667, 0.2456], ["H", 0.8333, 0.5, 0.2456], ["H", 0.0, 0.8333, 0.2456], ["H", 1.0, 0.3333, 0.2456], ["Ge", 0.3433, 0.4964, 0.6209], ["O", 0.2869, 0.9833, 0.7459], ["Ge", 0.9258, 0.4441, 0.8246], ["O", 0.3697, 0.5292, 0.8233], ["O", 0.912, 0.036, 0.6972], ["O", 0.4687, 0.2392, 0.7134], ["Ge", 0.467, 0.7083, 0.8346], ["Ge", 0.6931, 0.367, 0.9304], ["O", 0.5923, 0.1339, 0.7508], ["O", 0.5332, 0.2272, 0.9207], ["O", 0.8498, 0.854, 0.9206], ["O", 0.001, 0.2267, 0.654], ["O", 0.4801, 0.7288, 0.6815], ["O", 0.8323, 0.3462, 0.915], ["O", 0.8925, 0.828, 0.8274], ["Ge", 0.2018, 0.3793, 0.8229], ["O", 0.8867, 0.0196, 0.8622], ["O", 0.8941, 0.4429, 0.8609], ["Ge", 0.0107, 0.3119, 0.6234], ["O", 0.8501, 0.0238, 0.8038], ["O", 0.585, 0.6886, 0.9077], ["Ge", 0.1933, 0.5568, 0.7196], ["O", 0.1227, 0.5128, 0.7523], ["O", 0.0018, 0.0238, 0.6062], ["O", 0.4874, 0.0638, 0.8274], ["O", 0.1169, 0.1228, 0.9005], ["O", 0.0609, 0.9883, 0.7725], ["Ge", 0.8057, 0.0662, 0.7195], ["Sm", 0.0998, 0.9725, 0.9294], ["Ge", 0.812, 0.6852, 0.9301], ["O", 0.2144, 0.6957, 0.9132], ["Ge", 0.4088, 0.3709, 0.7878], ["O", 0.4899, 0.3647, 0.8194], ["O", 0.6879, 0.357, 0.6093], ["Sm", 0.0071, 0.3161, 0.9348], ["Ge", 0.3321, 0.9011, 0.8293], ["O", 0.0087, 0.2932, 0.8871], ["O", 0.4128, 0.1325, 0.6056], ["Ge", 0.9958, 0.8761, 0.6214], ["O", 0.3393, 0.657, 0.9635], ["O", 0.1621, 0.827, 0.9628], ["O", 0.3196, 0.4683, 0.6555], ["Ge", 0.8358, 0.0041, 0.9513], ["Sm", 0.669, 0.3135, 0.7753], ["O", 0.7453, 0.4132, 0.6866], ["O", 0.8493, 0.1776, 0.6078], ["O", 0.0412, 0.5062, 0.6989], ["O", 0.7396, 0.5788, 0.7934], ["O", 0.6046, 0.9446, 0.5992], ["O", 0.4923, 0.2896, 0.6558], ["O", 0.7373, 0.2975, 0.8196], ["O", 0.4606, 0.273, 0.7699], ["O", 0.5023, 0.9215, 0.9001], ["Ge", 0.0487, 0.1633, 0.8731], ["O", 0.9917, 0.727, 0.9216], ["O", 0.2656, 0.8661, 0.8629], ["O", 0.5027, 0.0217, 0.9619], ["O", 0.847, 0.0857, 0.9201], ["Ge", 0.5486, 0.233, 0.6281], ["O", 0.4548, 0.9891, 0.701], ["O", 0.5746, 0.2925, 0.8662], ["Ge", 0.648, 0.6654, 0.7819], ["O", 0.3068, 0.126, 0.96], ["Ge", 0.9242, 0.0422, 0.662], ["Ge", 0.4165, 0.5473, 0.6849], ["O", 0.0612, 0.4057, 0.8257], ["O", 0.8414, 0.7271, 0.6104], ["O", 0.7663, 0.8044, 0.7619], ["Ge", 0.7932, 0.9117, 0.8321], ["O", 0.994, 0.9333, 0.6554], ["O", 0.6186, 0.7424, 0.8107], ["O", 0.4806, 0.4925, 0.9626], ["O", 0.048, 0.7311, 0.7629], ["O", 0.4307, 0.4321, 0.8751], ["O", 0.6815, 0.8706, 0.9638], ["O", 0.8437, 0.4606, 0.74], ["O", 0.296, 0.483, 0.9166], ["O", 0.1747, 0.3437, 0.6083], ["O", 0.1677, 0.2472, 0.8469], ["O", 0.2224, 0.914, 0.8054], ["O", 0.3163, 0.7346, 0.7232], ["Ge", 0.4761, 0.8441, 0.7062], ["O", 0.8127, 0.22, 0.7081], ["Ge", 0.3429, 0.5111, 0.9513], ["O", 0.2299, 0.3113, 0.7925], ["O", 0.2849, 0.4736, 0.71], ["Ge", 0.3286, 0.8543, 0.8956], ["Ge", 0.5448, 0.4222, 0.8525], ["O", 0.9907, 0.0086, 0.9639], ["Ge", 0.1052, 0.6847, 0.9404], ["O", 0.6408, 0.9151, 0.7219], ["Ge", 0.9968, 0.5562, 0.7616], ["Ge", 0.5638, 0.3564, 0.6876], ["Ge", 0.4503, 0.0876, 0.7297], ["Ge", 0.6203, 0.1943, 0.8457], ["O", 0.7211, 0.3522, 0.9641], ["O", 0.718, 0.1485, 0.8681], ["O", 0.6071, 0.1213, 0.6426], ["O", 0.89, 0.0953, 0.7508], ["Ge", 0.8631, 0.3962, 0.7076], ["O", 0.0307, 0.5221, 0.9581], ["O", 0.8749, 0.1713, 0.967], ["O", 0.7512, 0.966, 0.6492], ["O", 0.4901, 0.5352, 0.7696], ["O", 0.6341, 0.8572, 0.8507], ["O", 0.0103, 0.4611, 0.613], ["Sm", 0.6869, 0.9073, 0.8951], ["Ge", 0.8276, 0.6495, 0.8254], ["Ge", 0.8567, 0.3043, 0.8814], ["O", 0.3514, 0.6466, 0.6086], ["O", 0.1825, 0.3602, 0.9631], ["Ge", 0.164, 0.9086, 0.7718], ["O", 0.8089, 0.6614, 0.9646], ["O", 0.7039, 0.5818, 0.8517], ["Ge", 0.4321, 0.5724, 0.8922], ["O", 0.3879, 0.6647, 0.8684], ["O", 0.4665, 0.4615, 0.6075], ["O", 0.1351, 0.8536, 0.6109], ["O", 0.9079, 0.4387, 0.7875], ["O", 0.2984, 0.9751, 0.9161], ["Ge", 0.6954, 0.049, 0.6271], ["O", 0.9691, 0.6237, 0.8249], ["Ge", 0.4223, 0.0864, 0.9415], ["O", 0.5472, 0.5068, 0.6918], ["O", 0.7101, 0.5186, 0.9156], ["O", 0.3796, 0.7819, 0.8176], ["Ge", 0.8962, 0.974, 0.7727]]}, "structure_after_r2scan": {"lattice_angstrom": [[9.567, 5.524, 0.0], [-9.567, 5.524, 0.0], [0.0, 0.0, 49.053]], "sites_fractional": [["Ga", 0.0002, 0.4961, 0.5756], ["Ga", 0.1606, 0.8344, 0.5738], ["Ga", 0.0007, 0.0034, 0.5697], ["Ga", 0.1709, 0.3309, 0.5687], ["Ga", 0.3316, 0.6641, 0.5719], ["Ga", 0.3479, 0.1614, 0.5723], ["Ga", 0.4995, 0.498, 0.5711], ["Ga", 0.6573, 0.8424, 0.5706], ["Ga", 0.4998, 0.0008, 0.5727], ["Ga", 0.6714, 0.3398, 0.5725], ["Ga", 0.8346, 0.6749, 0.5746], ["Ga", 0.832, 0.1665, 0.5687], ["N", 0.1624, 0.6648, 0.5615], ["N", 0.3295, 0.9901, 0.5581], ["N", 0.1775, 0.1666, 0.5592], ["N", 0.3334, 0.4993, 0.5576], ["N", 0.4891, 0.8296, 0.5569], ["N", 0.504, 0.3345, 0.5583], ["N", 0.6646, 0.6725, 0.5608], ["N", 0.8305, 0.9999, 0.5577], ["N", 0.6659, 0.169, 0.5589], ["N", 0.8396, 0.5076, 0.5608], ["N", 0.998, 0.8347, 0.558], ["N", 0.0019, 0.3329, 0.5586], ["Ga", 0.1657, 0.6668, 0.5205], ["Ga", 0.3324, 0.9977, 0.519], ["Ga", 0.1691, 0.1664, 0.519], ["Ga", 0.3341, 0.5009, 0.5184], ["Ga", 0.498, 0.8329, 0.5183], ["Ga", 0.5004, 0.3332, 0.519], ["Ga", 0.6673, 0.6677, 0.5199], ["Ga", 0.8328, 0.9994, 0.5182], ["Ga", 0.6652, 0.1667, 0.519], ["Ga", 0.8351, 0.5019, 0.5203], ["Ga", 0.9999, 0.8326, 0.5191], ["Ga", 0.0004, 0.3347, 0.5188], ["N", 0.0, 0.5, 0.506], ["N", 0.1667, 0.8333, 0.506], ["N", 0.0, 0.0, 0.506], ["N", 0.1667, 0.3333, 0.506], ["N", 0.3333, 0.6667, 0.506], ["N", 0.3333, 0.1667, 0.506], ["N", 0.5, 0.5, 0.506], ["N", 0.6667, 0.8333, 0.506], ["N", 0.5, 0.0, 0.506], ["N", 0.6667, 0.3333, 0.506], ["N", 0.8333, 0.6667, 0.506], ["N", 0.8333, 0.1667, 0.506], ["Ga", 0.0, 0.5, 0.4661], ["Ga", 0.1667, 0.8333, 0.4661], ["Ga", 0.0, 0.0, 0.4661], ["Ga", 0.1667, 0.3333, 0.4661], ["Ga", 0.3333, 0.6667, 0.4661], ["Ga", 0.3333, 0.1667, 0.4661], ["Ga", 0.5, 0.5, 0.4661], ["Ga", 0.6667, 0.8333, 0.4661], ["Ga", 0.5, 0.0, 0.4661], ["Ga", 0.6667, 0.3333, 0.4661], ["Ga", 0.8333, 0.6667, 0.4661], ["Ga", 0.8333, 0.1667, 0.4661], ["N", 0.1667, 0.6667, 0.453], ["N", 0.3333, 1.0, 0.453], ["N", 0.1667, 0.1667, 0.453], ["N", 0.3333, 0.5, 0.453], ["N", 0.5, 0.8333, 0.453], ["N", 0.5, 0.3333, 0.453], ["N", 0.6667, 0.6667, 0.453], ["N", 0.8333, 1.0, 0.453], ["N", 0.6667, 0.1667, 0.453], ["N", 0.8333, 0.5, 0.453], ["N", 0.0, 0.8333, 0.453], ["N", 1.0, 0.3333, 0.453], ["Ga", 0.1667, 0.6667, 0.4131], ["Ga", 0.3333, 1.0, 0.4131], ["Ga", 0.1667, 0.1667, 0.4131], ["Ga", 0.3333, 0.5, 0.4131], ["Ga", 0.5, 0.8333, 0.4131], ["Ga", 0.5, 0.3333, 0.4131], ["Ga", 0.6667, 0.6667, 0.4131], ["Ga", 0.8333, 1.0, 0.4131], ["Ga", 0.6667, 0.1667, 0.4131], ["Ga", 0.8333, 0.5, 0.4131], ["Ga", 0.0, 0.8333, 0.4131], ["Ga", 1.0, 0.3333, 0.4131], ["N", 0.0, 0.5, 0.4001], ["N", 0.1667, 0.8333, 0.4001], ["N", 0.0, 0.0, 0.4001], ["N", 0.1667, 0.3333, 0.4001], ["N", 0.3333, 0.6667, 0.4001], ["N", 0.3333, 0.1667, 0.4001], ["N", 0.5, 0.5, 0.4001], ["N", 0.6667, 0.8333, 0.4001], ["N", 0.5, 0.0, 0.4001], ["N", 0.6667, 0.3333, 0.4001], ["N", 0.8333, 0.6667, 0.4001], ["N", 0.8333, 0.1667, 0.4001], ["Ga", 0.0, 0.5, 0.3602], ["Ga", 0.1667, 0.8333, 0.3602], ["Ga", 0.0, 0.0, 0.3602], ["Ga", 0.1667, 0.3333, 0.3602], ["Ga", 0.3333, 0.6667, 0.3602], ["Ga", 0.3333, 0.1667, 0.3602], ["Ga", 0.5, 0.5, 0.3602], ["Ga", 0.6667, 0.8333, 0.3602], ["Ga", 0.5, 0.0, 0.3602], ["Ga", 0.6667, 0.3333, 0.3602], ["Ga", 0.8333, 0.6667, 0.3602], ["Ga", 0.8333, 0.1667, 0.3602], ["N", 0.1667, 0.6667, 0.3472], ["N", 0.3333, 1.0, 0.3472], ["N", 0.1667, 0.1667, 0.3472], ["N", 0.3333, 0.5, 0.3472], ["N", 0.5, 0.8333, 0.3472], ["N", 0.5, 0.3333, 0.3472], ["N", 0.6667, 0.6667, 0.3472], ["N", 0.8333, 1.0, 0.3472], ["N", 0.6667, 0.1667, 0.3472], ["N", 0.8333, 0.5, 0.3472], ["N", 0.0, 0.8333, 0.3472], ["N", 1.0, 0.3333, 0.3472], ["H", 0.3333, 1.0, 0.3264], ["H", 0.1667, 0.1667, 0.3264], ["H", 0.3333, 0.5, 0.3264], ["H", 0.5, 0.8333, 0.3264], ["H", 0.6667, 0.6667, 0.3264], ["H", 0.6667, 0.1667, 0.3264], ["H", 0.8333, 0.5, 0.3264], ["H", 0.0, 0.8333, 0.3264], ["H", 1.0, 0.3333, 0.3264], ["Ga", 0.0032, 0.5033, 0.9984], ["Ga", 0.1676, 0.832, 0.0005], ["Ga", 0.0003, 0.0006, 0.0017], ["Ga", 0.1694, 0.3351, 0.0018], ["Ga", 0.3359, 0.6667, 0.0003], ["Ga", 0.3309, 0.162, 0.9978], ["Ga", 0.5015, 0.4994, 0.9999], ["Ga", 0.6653, 0.8337, 0.0005], ["Ga", 0.4995, 0.0007, 0.9994], ["Ga", 0.6707, 0.3351, 0.0002], ["Ga", 0.8318, 0.6668, 0.0004], ["Ga", 0.8357, 0.1713, 0.0036], ["N", 0.1682, 0.6661, 0.0129], ["N", 0.3325, 0.9994, 0.013], ["N", 0.1692, 0.1671, 0.0128], ["N", 0.3364, 0.5008, 0.0142], ["N", 0.4999, 0.8352, 0.0129], ["N", 0.4995, 0.3298, 0.0117], ["N", 0.6654, 0.6671, 0.0132], ["N", 0.8337, 0.0004, 0.0144], ["N", 0.6658, 0.1666, 0.0136], ["N", 0.8381, 0.5027, 0.0129], ["N", 0.0008, 0.8337, 0.013], ["N", 0.0043, 0.3403, 0.0136], ["Ga", 0.1667, 0.6662, 0.0527], ["Ga", 0.3334, 0.0002, 0.0526], ["Ga", 0.1678, 0.1668, 0.0528], ["Ga", 0.3343, 0.5007, 0.0532], ["Ga", 0.4999, 0.8339, 0.0527], ["Ga", 0.4995, 0.3324, 0.0521], ["Ga", 0.6662, 0.6667, 0.0529], ["Ga", 0.8331, 0.9993, 0.0536], ["Ga", 0.6655, 0.1663, 0.0531], ["Ga", 0.8346, 0.5005, 0.0526], ["Ga", 0.0001, 0.833, 0.0529], ["Ga", 0.0013, 0.3356, 0.0533], ["N", 0.0, 0.5, 0.066], ["N", 0.1667, 0.8333, 0.066], ["N", 0.0, 0.0, 0.066], ["N", 0.1667, 0.3333, 0.066], ["N", 0.3333, 0.6667, 0.066], ["N", 0.3333, 0.1667, 0.066], ["N", 0.5, 0.5, 0.066], ["N", 0.6667, 0.8333, 0.066], ["N", 0.5, 0.0, 0.066], ["N", 0.6667, 0.3333, 0.066], ["N", 0.8333, 0.6667, 0.066], ["N", 0.8333, 0.1667, 0.066], ["Ga", 0.0, 0.5, 0.1059], ["Ga", 0.1667, 0.8333, 0.1059], ["Ga", 0.0, 0.0, 0.1059], ["Ga", 0.1667, 0.3333, 0.1059], ["Ga", 0.3333, 0.6667, 0.1059], ["Ga", 0.3333, 0.1667, 0.1059], ["Ga", 0.5, 0.5, 0.1059], ["Ga", 0.6667, 0.8333, 0.1059], ["Ga", 0.5, 0.0, 0.1059], ["Ga", 0.6667, 0.3333, 0.1059], ["Ga", 0.8333, 0.6667, 0.1059], ["Ga", 0.8333, 0.1667, 0.1059], ["N", 0.1667, 0.6667, 0.1189], ["N", 0.3333, 1.0, 0.1189], ["N", 0.1667, 0.1667, 0.1189], ["N", 0.3333, 0.5, 0.1189], ["N", 0.5, 0.8333, 0.1189], ["N", 0.5, 0.3333, 0.1189], ["N", 0.6667, 0.6667, 0.1189], ["N", 0.8333, 1.0, 0.1189], ["N", 0.6667, 0.1667, 0.1189], ["N", 0.8333, 0.5, 0.1189], ["N", 0.0, 0.8333, 0.1189], ["N", 1.0, 0.3333, 0.1189], ["Ga", 0.1667, 0.6667, 0.1588], ["Ga", 0.3333, 1.0, 0.1588], ["Ga", 0.1667, 0.1667, 0.1588], ["Ga", 0.3333, 0.5, 0.1588], ["Ga", 0.5, 0.8333, 0.1588], ["Ga", 0.5, 0.3333, 0.1588], ["Ga", 0.6667, 0.6667, 0.1588], ["Ga", 0.8333, 1.0, 0.1588], ["Ga", 0.6667, 0.1667, 0.1588], ["Ga", 0.8333, 0.5, 0.1588], ["Ga", 0.0, 0.8333, 0.1588], ["Ga", 1.0, 0.3333, 0.1588], ["N", 0.0, 0.5, 0.1719], ["N", 0.1667, 0.8333, 0.1719], ["N", 0.0, 0.0, 0.1719], ["N", 0.1667, 0.3333, 0.1719], ["N", 0.3333, 0.6667, 0.1719], ["N", 0.3333, 0.1667, 0.1719], ["N", 0.5, 0.5, 0.1719], ["N", 0.6667, 0.8333, 0.1719], ["N", 0.5, 0.0, 0.1719], ["N", 0.6667, 0.3333, 0.1719], ["N", 0.8333, 0.6667, 0.1719], ["N", 0.8333, 0.1667, 0.1719], ["Ga", 0.0, 0.5, 0.2118], ["Ga", 0.1667, 0.8333, 0.2118], ["Ga", 0.0, 0.0, 0.2118], ["Ga", 0.1667, 0.3333, 0.2118], ["Ga", 0.3333, 0.6667, 0.2118], ["Ga", 0.3333, 0.1667, 0.2118], ["Ga", 0.5, 0.5, 0.2118], ["Ga", 0.6667, 0.8333, 0.2118], ["Ga", 0.5, 0.0, 0.2118], ["Ga", 0.6667, 0.3333, 0.2118], ["Ga", 0.8333, 0.6667, 0.2118], ["Ga", 0.8333, 0.1667, 0.2118], ["N", 0.1667, 0.6667, 0.2248], ["N", 0.3333, 1.0, 0.2248], ["N", 0.1667, 0.1667, 0.2248], ["N", 0.3333, 0.5, 0.2248], ["N", 0.5, 0.8333, 0.2248], ["N", 0.5, 0.3333, 0.2248], ["N", 0.6667, 0.6667, 0.2248], ["N", 0.8333, 1.0, 0.2248], ["N", 0.6667, 0.1667, 0.2248], ["N", 0.8333, 0.5, 0.2248], ["N", 0.0, 0.8333, 0.2248], ["N", 1.0, 0.3333, 0.2248], ["H", 0.3333, 1.0, 0.2456], ["H", 0.1667, 0.1667, 0.2456], ["H", 0.3333, 0.5, 0.2456], ["H", 0.5, 0.8333, 0.2456], ["H", 0.6667, 0.6667, 0.2456], ["H", 0.6667, 0.1667, 0.2456], ["H", 0.8333, 0.5, 0.2456], ["H", 0.0, 0.8333, 0.2456], ["H", 1.0, 0.3333, 0.2456], ["Ge", 0.3421, 0.4946, 0.6208], ["O", 0.2632, 0.9662, 0.7448], ["Ge", 0.9112, 0.436, 0.8256], ["O", 0.3622, 0.5109, 0.8235], ["O", 0.9104, 0.0337, 0.6974], ["O", 0.4397, 0.2131, 0.7102], ["Ge", 0.4494, 0.6911, 0.8344], ["Ge", 0.6842, 0.3469, 0.9305], ["O", 0.5667, 0.1174, 0.75], ["O", 0.5262, 0.2077, 0.9203], ["O", 0.8391, 0.8203, 0.9163], ["O", 0.0005, 0.2243, 0.6541], ["O", 0.4688, 0.7142, 0.6825], ["O", 0.8239, 0.3273, 0.9152], ["O", 0.865, 0.8078, 0.8287], ["Ge", 0.186, 0.3737, 0.8208], ["O", 0.8654, 0.0066, 0.8607], ["O", 0.8805, 0.4295, 0.8618], ["Ge", 0.0119, 0.3103, 0.6235], ["O", 0.8308, 0.0093, 0.8032], ["O", 0.5523, 0.6544, 0.9085], ["Ge", 0.1796, 0.5451, 0.7206], ["O", 0.1069, 0.4998, 0.7532], ["O", 0.9963, 0.0184, 0.6064], ["O", 0.4837, 0.0419, 0.8253], ["O", 0.1113, 0.1084, 0.8952], ["O", 0.0453, 0.9746, 0.774], ["Ge", 0.7984, 0.0584, 0.719], ["Sm", 0.0813, 0.9582, 0.9269], ["Ge", 0.8112, 0.6626, 0.9292], ["O", 0.2126, 0.6826, 0.9133], ["Ge", 0.3862, 0.362, 0.7844], ["O", 0.4645, 0.337, 0.8154], ["O", 0.6931, 0.3599, 0.6094], ["Sm", 0.0204, 0.3158, 0.9328], ["Ge", 0.3208, 0.8859, 0.8285], ["O", 0.9971, 0.2776, 0.8844], ["O", 0.4378, 0.1213, 0.6024], ["Ge", 0.9985, 0.8748, 0.6216], ["O", 0.3367, 0.6496, 0.963], ["O", 0.1599, 0.8183, 0.9629], ["O", 0.3087, 0.4612, 0.6551], ["Ge", 0.8316, 0.0127, 0.9534], ["Sm", 0.6413, 0.2965, 0.7766], ["O", 0.7278, 0.399, 0.6873], ["O", 0.8525, 0.1751, 0.6077], ["O", 0.0272, 0.4992, 0.7001], ["O", 0.7168, 0.5659, 0.7926], ["O", 0.6072, 0.9427, 0.6], ["O", 0.4846, 0.2756, 0.6538], ["O", 0.7235, 0.2859, 0.8209], ["O", 0.4339, 0.2656, 0.7649], ["O", 0.4932, 0.909, 0.9004], ["Ge", 0.0324, 0.1468, 0.8696], ["O", 0.9889, 0.7044, 0.921], ["O", 0.2609, 0.8589, 0.8625], ["O", 0.4951, 0.0099, 0.9621], ["O", 0.8545, 0.0727, 0.9201], ["Ge", 0.5584, 0.228, 0.6277], ["O", 0.4354, 0.9684, 0.7006], ["O", 0.5342, 0.262, 0.8639], ["Ge", 0.6309, 0.657, 0.7806], ["O", 0.3036, 0.1194, 0.9602], ["Ge", 0.928, 0.0404, 0.6622], ["Ge", 0.4, 0.532, 0.6854], ["O", 0.0678, 0.4299, 0.8256], ["O", 0.8476, 0.722, 0.6109], ["O", 0.7541, 0.7942, 0.7609], ["Ge", 0.7693, 0.8955, 0.8312], ["O", 0.0, 0.9333, 0.6557], ["O", 0.6011, 0.7351, 0.8091], ["O", 0.4831, 0.4897, 0.9625], ["O", 0.0304, 0.7164, 0.7636], ["O", 0.3951, 0.4013, 0.8733], ["O", 0.6794, 0.8675, 0.9633], ["O", 0.827, 0.4473, 0.7407], ["O", 0.2756, 0.4589, 0.9171], ["O", 0.1745, 0.3413, 0.6081], ["O", 0.1375, 0.2264, 0.8414], ["O", 0.2127, 0.9042, 0.805], ["O", 0.3112, 0.7191, 0.7256], ["Ge", 0.4651, 0.8301, 0.7069], ["O", 0.8004, 0.2106, 0.7084], ["Ge", 0.3438, 0.5049, 0.951], ["O", 0.2099, 0.3127, 0.7891], ["O", 0.2646, 0.4568, 0.7097], ["Ge", 0.3207, 0.8416, 0.8953], ["Ge", 0.5063, 0.3921, 0.8496], ["O", 0.9857, 0.0095, 0.9637], ["Ge", 0.1073, 0.6758, 0.9409], ["O", 0.6334, 0.9077, 0.7214], ["Ge", 0.9794, 0.5413, 0.7623], ["Ge", 0.5458, 0.3381, 0.6866], ["Ge", 0.4266, 0.0691, 0.7284], ["Ge", 0.6022, 0.1756, 0.8458], ["O", 0.7146, 0.3458, 0.9644], ["O", 0.6995, 0.1342, 0.8688], ["O", 0.6224, 0.1256, 0.6438], ["O", 0.8811, 0.0862, 0.7506], ["Ge", 0.8485, 0.3863, 0.7083], ["O", 0.0306, 0.5137, 0.9586], ["O", 0.8662, 0.1769, 0.9668], ["O", 0.7551, 0.96, 0.6493], ["O", 0.4724, 0.5307, 0.7678], ["O", 0.6117, 0.8356, 0.8509], ["O", 0.0108, 0.4593, 0.6132], ["Sm", 0.6758, 0.8815, 0.8968], ["Ge", 0.7972, 0.6298, 0.8254], ["Ge", 0.8429, 0.2875, 0.8813], ["O", 0.3513, 0.6456, 0.6088], ["O", 0.1873, 0.3526, 0.9642], ["Ge", 0.147, 0.8939, 0.7718], ["O", 0.8142, 0.6623, 0.964], ["O", 0.6644, 0.5534, 0.85], ["Ge", 0.4049, 0.5449, 0.8909], ["O", 0.3649, 0.6429, 0.8678], ["O", 0.4656, 0.4596, 0.6077], ["O", 0.1431, 0.8631, 0.6104], ["O", 0.891, 0.4262, 0.7885], ["O", 0.2879, 0.9598, 0.9161], ["Ge", 0.7018, 0.0457, 0.6274], ["O", 0.9423, 0.6105, 0.826], ["Ge", 0.4113, 0.0709, 0.9416], ["O", 0.5272, 0.4865, 0.6917], ["O", 0.7013, 0.4974, 0.9153], ["O", 0.3559, 0.7576, 0.8173], ["Ge", 0.8819, 0.9625, 0.7725]]}, "definitions": "The barrier for holes is the channel's valence edge less the insulator's, and that for electrons is the insulator's conduction edge less the channel's. By our own rule, the glass's valence edge passes over one filled level for every 20 anions, which in oxides usually puts it 0.2 to 0.7 eV under the highest, and with nitrogen can put it further. Its conduction edge passes over up to as many empty levels that are spread over fewer than ten atoms.", "run_times": ["r²SCAN and HSE06 on the channel's crystal in our DFT code (4 atoms): 11 s on 16 vCPUs (Intel Xeon).", "melt, quench and vibrations of the glass with PET-MAD, 6 runs (112 atoms): 1,906 to 2,384 s each on 4 vCPUs (AMD EPYC).", "r²SCAN relaxation of the glass in our DFT code, 6 runs (112 atoms): 360 to 1,316 s each on 16 vCPUs (Intel Xeon).", "levels of the glass in our DFT code, once with HSE06 and twice with dielectric-dependent PBE0, 6 runs (112 atoms): 482 to 1,051 s each on 16 vCPUs (AMD EPYC, Intel Xeon).", "melt and quench of the insulator on the channel with PET-MAD, 10 runs (295 atoms): 1,240 to 2,036 s each on 16 vCPUs (AMD EPYC).", "r²SCAN relaxation of the stack in our DFT code, 10 runs (385 atoms): 496 to 1,455 s each on 16 vCPUs (Intel Xeon)."]}